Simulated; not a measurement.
{"formula": "FeCoIr4", "space_group": "Cmc2_1", "property": "relaxed structure and formation energy", "method": {"name": "r²SCAN", "program": "dft", "known_error": "On magnetic metals in our tests, it missed measured formation enthalpies by 0.08 eV per atom and volumes by 2% on average. Its competing phases and elements may have used any of our builds. Put on one zero, their energies agreed within 0.13 meV per atom in nine of ten, but about one magnetic run in fifty ended in another state."}, "notes": ["A learned potential took the relaxation's first steps, and DFT finished it. No distortion of lower symmetry was looked for, except any that an order of spins or orbitals brings, so the crystal may be unstable against one.", "The values with spin–orbit coupling rest on a further run, with no atom moved and the spins started along c. All the others leave it out.", "The hull is built from a list of measured and predicted phases of these elements, in the same method. Most of those were relaxed by a learned potential and then loosely by DFT, which in a few left the potential's cell as it was.", "In our tests the cohesive energies of 22 transition metals missed by 0.4 eV per atom on average, and a compound carries its elements' errors in proportion.", "The states at the Fermi level are averaged over about 0.1 eV.", "A label such as Ir1 counts that element's sites, in the structure's order.", "The formation energy is relative to ferromagnetic bcc Fe, ferromagnetic fcc Co (lower in r²SCAN than its usual form) and fcc Ir.", "Our list of phases has no other structure of this formula, so none was compared.", "r²SCAN puts the magnetic metals Cr, Fe and Co too low in energy beside many of their compounds, so one that has been made can seem unstable, most of all where that element is among its competing phases. In our tests, the formation energies of CoSb, Co₂P, Zr₂Co, HfCo₂, FeGe, FeSi and Cr₃Si lay about 0.1 to 0.2 eV per atom above measured ones, but those of Pt's alloys with Cr or Fe (CrPt₃, FePt, FePt₃ and Fe₃Pt) lay about as far below.", "r²SCAN can give a metal moments that are too large, or that the real one lacks, and can choose the wrong order."], "structure": {"cell": {"a": 2.703, "b": 13.758, "c": 8.673}, "sites": [["Fe", "4a", 0, 0.1714, 0], ["Co", "4a", 0, 0.2788, 0.2574], ["Ir", "4a", 0, 0.0571, 0.7584], ["Ir", "4a", 0, 0.1685, 0.507], ["Ir", "4a", 0, 0.3816, 0.7547], ["Ir", "4a", 0, 0.4941, 0.5084]], "relaxed_in": "r²SCAN", "before_relaxation": {"source": "a calculated one from the Alexandria database", "space_group": "Cmc2_1", "cell": {"a": 2.716, "b": 13.766, "c": 8.717}, "sites": [["Fe", "4a", 0, 0.169, 0], ["Co", "4a", 0, 0.2789, 0.2525], ["Ir", "4a", 0, 0.0583, 0.7542], ["Ir", "4a", 0, 0.1723, 0.5043], ["Ir", "4a", 0, 0.3816, 0.7511], ["Ir", "4a", 0, 0.4955, 0.5032]]}}, "values": {"formation_energy_eV_per_atom": -0.008, "energy_above_hull_meV_per_atom": 78, "cohesive_energy_eV_per_atom": 6.32, "band_gap_eV": 0.0, "states_at_fermi_level_per_eV_per_atom": 0.99, "unenhanced_sommerfeld_coefficient_mJ_per_K2_per_mol_of_atoms": 2.32, "density_g_per_cm3": 18.2, "volume_Å3_per_atom": 13.44, "magnetic_order": "antiferromagnetic", "kind_of_order_is_decided_in_this_method": true, "net_moment_μB_per_formula_unit": 0.0, "formation_energy_with_spin_orbit_eV_per_atom": -0.014, "band_gap_with_spin_orbit_eV": 0.0, "states_at_fermi_level_with_spin_orbit_per_eV_per_atom": 0.98, "dimensions_of_bonding": 3, "is_polar": true, "nearest_neighbours_Å": {"Co–Ir": 2.59, "Fe–Ir": 2.59, "Ir–Ir": 2.64}, "neighbours": {"Fe": "7 Ir at 2.59 to 2.69 Å, 3 Co (2 at 2.59 and 1 at 2.68 Å) and 2 Fe at 2.70 Å [cuboctahedron]", "Co": "7 Ir at 2.59 to 2.66 Å, 3 Fe (2 at 2.59 and 1 at 2.68 Å) and 2 Co at 2.70 Å [anticuboctahedron]", "Ir1": "1 Fe at 2.62 Å, 2 Co at 2.63 Å and 9 Ir at 2.65 to 2.77 Å [anticuboctahedron]", "Ir2": "2 Fe at 2.59 Å, 3 Co (1 at 2.64 and 2 at 2.66 Å) and 7 Ir at 2.66 to 2.75 Å [cuboctahedron]", "Ir3": "2 Co at 2.59 Å, 8 Ir at 2.64 to 2.79 Å and 2 Fe at 2.69 Å [anticuboctahedron]", "Ir4": "10 Ir at 2.64 to 2.79 Å and 2 Fe at 2.65 Å [cuboctahedron]"}, "lowest_mixture_of_other_formulas": [{"formula": "FeIr7", "space_group": "Fm-3m", "share_of_atoms": 0.762, "formation_energy_eV_per_atom": -0.071, "structure_is_from": "Alexandria"}, {"formula": "Fe3Co4", "space_group": "I4/mmm", "share_of_atoms": 0.167, "formation_energy_eV_per_atom": -0.189, "structure_is_from": "Alexandria"}, {"formula": "Co", "share_of_atoms": 0.071}], "energy_above_that_mixture_meV_per_atom": 78}, "run_times": {"relaxation_and_ground_state": ["The learned potential PET-OMat, first guess at the structure, which DFT may not use (12 atoms): 8 s on 4 vCPUs (Intel Xeon).", "r²SCAN single point, 4 runs (12 atoms): from 67 s (240 k-points, light settings) to 3.2 min (240 k-points, spin-polarised, light settings) on 4 vCPUs (Intel Xeon), summing to 7.9 min.", "r²SCAN single point, 14 runs (spin-polarised): from 28 s (12 atoms, 240 k-points, light settings) to 2.3 min (24 atoms, 120 k-points, light settings) on 16 vCPUs, summing to 16 min.", "r²SCAN relaxation, 5 runs (spin-polarised): from 64 s (12 atoms, 240 k-points, 6 steps) to 2.2 min (24 atoms, 120 k-points, 6 steps) on 16 vCPUs (Intel Xeon), summing to 8.0 min.", "r²SCAN single point with band energies (24 atoms, 270 k-points, bands at 138 k-points, spin-polarised): 3.3 min on 16 vCPUs (Intel Xeon).", "r²SCAN single point with density of states (24 atoms, 72 k-points, 576-point k-mesh for the density of states, spin-polarised): 83 s on 16 vCPUs (Intel Xeon).", "r²SCAN+SOC single point with density of states (24 atoms, 72 k-points, 576-point k-mesh for the density of states): 4.8 min on 16 vCPUs (Intel Xeon).", "Together these used 9.4 vCPU-hours."]}}